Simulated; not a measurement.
{"series": "Ions by the loss of Me from GeMe₄₋ₙIₙ, in the gas", "what_changes": "the number of Me ligands that I replaces, n", "about": "These values are gathered from the members' own records, and the series may have further members that aren't given here. A pair of members is compared in the methods that have both. The methods disagree on it if two put it in opposite orders, each by more than any stated margin, and it's otherwise too close to tell if one is within that margin. Signs are counted likewise. A percentage is null where the mean size is within the margin. Agreement between methods doesn't show that they're right.", "quantities": [{"quantity": "the threshold at 0 K of dissociative attachment, with the electron on what is lost, in eV", "methods_and_checks": ["A threshold is the least energy that an electron has to bring for the parts at rest, with no barrier or resonance calculated, and a negative one means that the step gives out energy. Single points in PySCF, in a triple-zeta basis with diffuse functions (quadruple zeta for CCSD(T)), on ωB97X-D3(BJ) structures, with a shared spin–orbit shift and, unless the value is vertical, zero-point energy. A member may never have been made. Each ion has the lowest form that any start reached. Other isomers weren't searched for, and may lie lower. Thresholds of attachment aren't checked against measurements."], "members": [{"member": "e⁻ + GeMe4 → GeMe3 + CH3⁻", "ωB97M-V": 3.39, "PBE0-D3(BJ)": 3.42, "r²SCAN-D4": 3.3, "B2GP-PLYP-D3(BJ)": 3.45, "CCSD(T)": 3.43}, {"member": "e⁻ + GeMe3I → GeMe2I + CH3⁻", "ωB97M-V": 3.28, "PBE0-D3(BJ)": 3.31, "r²SCAN-D4": 3.18, "B2GP-PLYP-D3(BJ)": 3.34, "CCSD(T)": 3.33}, {"member": "e⁻ + GeMe2I2 → GeMeI2 + CH3⁻", "ωB97M-V": 3.14, "PBE0-D3(BJ)": 3.16, "r²SCAN-D4": 3.01, "B2GP-PLYP-D3(BJ)": 3.2, "CCSD(T)": 3.18}, {"member": "e⁻ + GeMeI3 → GeI3 + CH3⁻", "ωB97M-V": 2.93, "PBE0-D3(BJ)": 2.94, "r²SCAN-D4": 2.78, "B2GP-PLYP-D3(BJ)": 2.98, "CCSD(T)": 2.96}], "agreement": {"margin": 0.05, "all methods": {"on_each_member's_sign": {"agree": 4, "disagree": 0}, "on_each_pair's_order": {"agree": 6, "disagree": 0}}, "PBE0-D3(BJ) against ωB97M-V": {"on_each_member's_sign": {"agree": 4, "disagree": 0}, "on_each_pair's_order": {"agree": 6, "disagree": 0}, "mean_difference": 0.0225, "mean_absolute_difference_as_percent_of_the_mean_size": 0.7, "mean_absolute_difference_in_changes_between_members_as_percent_of_their_mean_size": 4.6}, "r²SCAN-D4 against ωB97M-V": {"on_each_member's_sign": {"agree": 4, "disagree": 0}, "on_each_pair's_order": {"agree": 6, "disagree": 0}, "mean_difference": -0.118, "mean_absolute_difference_as_percent_of_the_mean_size": 3.7, "mean_absolute_difference_in_changes_between_members_as_percent_of_their_mean_size": 13.8}, "B2GP-PLYP-D3(BJ) against ωB97M-V": {"on_each_member's_sign": {"agree": 4, "disagree": 0}, "on_each_pair's_order": {"agree": 6, "disagree": 0}, "mean_difference": 0.0575, "mean_absolute_difference_as_percent_of_the_mean_size": 1.8, "mean_absolute_difference_in_changes_between_members_as_percent_of_their_mean_size": 2.0}, "CCSD(T) against ωB97M-V": {"on_each_member's_sign": {"agree": 4, "disagree": 0}, "on_each_pair's_order": {"agree": 6, "disagree": 0}, "mean_difference": 0.04, "mean_absolute_difference_as_percent_of_the_mean_size": 1.3, "mean_absolute_difference_in_changes_between_members_as_percent_of_their_mean_size": 3.9}}}, {"quantity": "the threshold at 0 K of dissociative ionisation, in eV", "methods_and_checks": ["A threshold is the least energy that an electron has to bring for the parts at rest, with no barrier or resonance calculated, and a negative one means that the step gives out energy. Single points in PySCF, in a triple-zeta basis with diffuse functions (quadruple zeta for CCSD(T)), on ωB97X-D3(BJ) structures, with a shared spin–orbit shift and, unless the value is vertical, zero-point energy. A member may never have been made. Each ion has the lowest form that any start reached. Other isomers weren't searched for, and may lie lower. The check that follows covers only the members that are marked as within it. On 16 measured thresholds of dissociative ionisation (of halomethanes, three hydrides and three carbonyls), ωB97M-V is off by a mean of 0.25 eV (2.1%), which passes the limit of 3% that was set beforehand, as do its trends."], "members": [{"member": "e⁻ + GeMe4 → GeMe3⁺ + CH3 + 2 e⁻", "ωB97M-V": 9.68, "PBE0-D3(BJ)": 9.61, "r²SCAN-D4": 9.53, "B2GP-PLYP-D3(BJ)": 9.65, "CCSD(T)": 9.81}, {"member": "e⁻ + GeMe3I → GeMe2I⁺ + CH3 + 2 e⁻", "ωB97M-V": 10.1, "PBE0-D3(BJ)": 10.01, "r²SCAN-D4": 9.89, "B2GP-PLYP-D3(BJ)": 10.01, "CCSD(T)": 10.16}, {"member": "e⁻ + GeMe2I2 → GeMeI2⁺ + CH3 + 2 e⁻", "ωB97M-V": 10.42, "PBE0-D3(BJ)": 10.29, "r²SCAN-D4": 10.14, "B2GP-PLYP-D3(BJ)": 10.28, "CCSD(T)": 10.4}, {"member": "e⁻ + GeMeI3 → GeI3⁺ + CH3 + 2 e⁻", "ωB97M-V": 10.63, "PBE0-D3(BJ)": 10.49, "r²SCAN-D4": 10.32, "B2GP-PLYP-D3(BJ)": 10.45, "CCSD(T)": 10.56}], "agreement": {"margin": 0.05, "all methods": {"on_each_member's_sign": {"agree": 4, "disagree": 0}, "on_each_pair's_order": {"agree": 6, "disagree": 0}}, "PBE0-D3(BJ) against ωB97M-V": {"on_each_member's_sign": {"agree": 4, "disagree": 0}, "on_each_pair's_order": {"agree": 6, "disagree": 0}, "mean_difference": -0.108, "mean_absolute_difference_as_percent_of_the_mean_size": 1.1, "mean_absolute_difference_in_changes_between_members_as_percent_of_their_mean_size": 7.9}, "r²SCAN-D4 against ωB97M-V": {"on_each_member's_sign": {"agree": 4, "disagree": 0}, "on_each_pair's_order": {"agree": 6, "disagree": 0}, "mean_difference": -0.237, "mean_absolute_difference_as_percent_of_the_mean_size": 2.3, "mean_absolute_difference_in_changes_between_members_as_percent_of_their_mean_size": 17.4}, "B2GP-PLYP-D3(BJ) against ωB97M-V": {"on_each_member's_sign": {"agree": 4, "disagree": 0}, "on_each_pair's_order": {"agree": 6, "disagree": 0}, "mean_difference": -0.11, "mean_absolute_difference_as_percent_of_the_mean_size": 1.1, "mean_absolute_difference_in_changes_between_members_as_percent_of_their_mean_size": 15.8}, "CCSD(T) against ωB97M-V": {"on_each_member's_sign": {"agree": 4, "disagree": 0}, "on_each_pair's_order": {"agree": 6, "disagree": 0}, "mean_difference": 0.025, "mean_absolute_difference_as_percent_of_the_mean_size": 0.7, "mean_absolute_difference_in_changes_between_members_as_percent_of_their_mean_size": 21.5}}}, {"quantity": "the threshold at 0 K of dissociative attachment, with the electron on what remains, in eV", "methods_and_checks": ["A threshold is the least energy that an electron has to bring for the parts at rest, with no barrier or resonance calculated, and a negative one means that the step gives out energy. Single points in PySCF, in a triple-zeta basis with diffuse functions (quadruple zeta for CCSD(T)), on ωB97X-D3(BJ) structures, with a shared spin–orbit shift and, unless the value is vertical, zero-point energy. A member may never have been made. Each ion has the lowest form that any start reached. Other isomers weren't searched for, and may lie lower. Thresholds of attachment aren't checked against measurements."], "members": [{"member": "e⁻ + GeMe4 → GeMe3⁻ + CH3", "ωB97M-V": 2.22, "PBE0-D3(BJ)": 2.24, "r²SCAN-D4": 2.04, "B2GP-PLYP-D3(BJ)": 2.24, "CCSD(T)": 2.22}, {"member": "e⁻ + GeMe3I → GeMe2I⁻ + CH3", "ωB97M-V": 1.08, "PBE0-D3(BJ)": 1.13, "r²SCAN-D4": 0.94, "B2GP-PLYP-D3(BJ)": 1.12, "CCSD(T)": 1.11}, {"member": "e⁻ + GeMe2I2 → GeMeI2⁻ + CH3", "ωB97M-V": 0.07, "PBE0-D3(BJ)": 0.11, "r²SCAN-D4": -0.06, "B2GP-PLYP-D3(BJ)": 0.14, "CCSD(T)": 0.12}, {"member": "e⁻ + GeMeI3 → GeI3⁻ + CH3", "ωB97M-V": -0.83, "PBE0-D3(BJ)": -0.81, "r²SCAN-D4": -0.98, "B2GP-PLYP-D3(BJ)": -0.76, "CCSD(T)": -0.76}], "agreement": {"margin": 0.05, "all methods": {"on_each_member's_sign": {"agree": 3, "disagree": 1}, "on_each_pair's_order": {"agree": 6, "disagree": 0}}, "PBE0-D3(BJ) against ωB97M-V": {"on_each_member's_sign": {"agree": 4, "disagree": 0}, "on_each_pair's_order": {"agree": 6, "disagree": 0}, "mean_difference": 0.0325, "mean_absolute_difference_as_percent_of_the_mean_size": 3.1, "mean_absolute_difference_in_changes_between_members_as_percent_of_their_mean_size": 1.1}, "r²SCAN-D4 against ωB97M-V": {"on_each_member's_sign": {"agree": 3, "disagree": 1}, "on_each_pair's_order": {"agree": 6, "disagree": 0}, "mean_difference": -0.15, "mean_absolute_difference_as_percent_of_the_mean_size": 14.3, "mean_absolute_difference_in_changes_between_members_as_percent_of_their_mean_size": 1.6}, "B2GP-PLYP-D3(BJ) against ωB97M-V": {"on_each_member's_sign": {"agree": 4, "disagree": 0}, "on_each_pair's_order": {"agree": 6, "disagree": 0}, "mean_difference": 0.05, "mean_absolute_difference_as_percent_of_the_mean_size": 4.8, "mean_absolute_difference_in_changes_between_members_as_percent_of_their_mean_size": 1.8}, "CCSD(T) against ωB97M-V": {"on_each_member's_sign": {"agree": 4, "disagree": 0}, "on_each_pair's_order": {"agree": 6, "disagree": 0}, "mean_difference": 0.0375, "mean_absolute_difference_as_percent_of_the_mean_size": 3.6, "mean_absolute_difference_in_changes_between_members_as_percent_of_their_mean_size": 2.3}}}]}